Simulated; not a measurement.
{"formula": "Ni3InN", "space_group": "Pm-3m", "property": "surface energy and work function", "of": {"face": "(1 1 1)", "terminations": ["N, with Ni3In at 1.11 Å beneath it as cut", "Ni3In, with N at 1.11 Å beneath it as cut"]}, "method": {"name": "r²SCAN on a slab", "program": "dft", "known_error": "In our r²SCAN tests, work functions were 0.2 eV too low on average and up to 0.7 (37 faces of 16 crystals), and five elements' mean surface energies within 21% of measurement; compounds' are untested."}, "notes": ["The slab has no spin, so any moment that Ni would take up at the face is left out.", "The surface stress is rough: in our test on one face of a metal, it went from 0.8 to 1.9 N/m with the mesh and the thickness.", "The cut breaks 23.5 Ni–In (2.71 Å), 23.5 Ni–Ni (2.71 Å) and 11.8 Ni–N (1.92 Å) bonds per nm², for the two new faces together.", "The slab's two sides differ, so its energy and stress are their means, and any pair of numbers is in the order of the terminations.", "The slab is bare and stoichiometric. A learned potential (PET-OMat) chose its cut and starting positions, from which r²SCAN relaxed it, with its middle held. A reconstruction may have been missed, and no other thickness was tried."], "structure": {"cell": {"a": 3.837}, "sites": [["Ni", "3c", 0, 0.5, 0.5], ["In", "1a", 0, 0, 0], ["N", "1b", 0.5, 0.5, 0.5]], "relaxed_in": "r²SCAN", "starting_structure": "a calculated one from the Materials Project", "slab": {"atoms": 30, "thickness_A": 13.3, "surface_cell": {"a": 5.43, "b": 5.43, "gamma": 60.0}}}, "values": {"mean_surface_energy_J_per_m2": 1.53, "work_function_eV": [4.91, 4.89], "mean_tensile_surface_stress_averaged_over_directions_N_per_m": 2.8, "outer_atoms_move_out_from_slab_middle_A": [{"N": -0.32}, {"In": 0.34, "Ni": -0.16}]}, "ground_state": {"method": "r²SCAN", "program": "dft", "energy_above_hull_meV_per_atom": 0, "magnetic_order": "none"}, "notes_on_the_results": {"notes": ["Another cut of this face gives 1.47 J/m²."]}, "run_times": {"this_property": ["The learned potential PET-OMat, first guess at the structure, which DFT may not use (5 atoms): 9 s on 4 vCPUs (AMD EPYC).", "The learned potential PET-OMat, screening and relaxations of candidate slabs, 3 runs (at most 112 atoms): from 39 s (1 face) to 2.6 min (7 faces) on 16 vCPUs (AMD EPYC), summing to 4.3 min.", "r²SCAN relaxation in a fixed cell (20 atoms, 100 k-points, cell with vacuum, 5 steps): 47 s on 4 vCPUs (Intel Xeon 6975P-C).", "r²SCAN relaxation in a fixed cell, 3 runs (cell with vacuum, 6 steps): from 23 s (30 atoms, 49 k-points) to 82 s (60 atoms, 35 k-points) on 16 vCPUs (AMD EPYC), summing to 2.8 min.", "r²SCAN single point, 5 runs: from 9 s (5 atoms, 3,825 k-points) to 3.8 min (60 atoms, 60 k-points, cell with vacuum) on 4 vCPUs, summing to 6.2 min.", "r²SCAN single point, 3 runs: from 20 s (10 atoms, 1,920 k-points) to 2.1 min (60 atoms, 80 k-points, cell with vacuum) on 16 vCPUs (AMD EPYC), summing to 2.8 min.", "Together these used 3.1 vCPU-hours.", "These runs were for 4 cuts of its faces together."]}}